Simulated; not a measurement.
{"fragment": "CH3N(C)CH2CHCH2", "formula": "C5H8N", "face": "Ni(111)", "about": "Part of a network of reactions for the thermal atomic layer deposition of Ni on itself. The slab was cut from the crystal at rev-vdW-DF2's lattice (a = 3.497 Å), and is 6.1 Å thick, with its lowest 50% of atoms held. It's a magnet in rev-vdW-DF2, with up to 0.7 μB on an atom, and the learned potentials that proposed its structures take no spin. In rev-vdW-DF2's tests of this slab with Cl, CO and an adatom, a finer k-mesh than the energies' moved an energy of adsorption by up to 0.01 eV (0.8%), a wider cell (where the site was the same) by 0.007 eV (0.4%), and more held layers by 0.01 eV (0.6%), where the percentages are of those energies' mean size. r²SCAN+rVV10 makes the clean slab a stronger magnet than rev-vdW-DF2 does (0.81 μB an atom against 0.65), and can stand apart on it: counted from CH₄ and H₂, it puts a C atom 0.48 eV higher, against at most 0.13 on the pure metals without spin.", "method": "Plane-wave PAW DFT. rev-vdW-DF2 made the structures and vibrations, from starts that learned potentials proposed, and r²SCAN+rVV10, optB88-vdW and RPBE are single points on those structures. optB88-vdW is close kin to rev-vdW-DF2, so their agreement shows little, and RPBE has no dispersion, so it binds large fragments too weakly. A star marks what is adsorbed. Each fragment is alone in its cell on a clean face, where a film that grows is crowded and rough. Energies are electronic, with no zero-point energy unless they say so. The slab is Ni64, with its lowest 32 atoms held, in a cell of 0.85 nm² by 22.5 Å, with a dipole correction. Its k-mesh is 2×2 shifted for structures and 3×3 shifted for energies, which are extrapolated from a Gaussian smearing of 0.2 eV. Each energy had a search for lower electronic states. rev-vdW-DF2's also tested for a magnet, and the other methods have spin only where it found one. Free molecules and solids were relaxed in rev-vdW-DF2 too, in cells and meshes of their own, and each method has one cutoff for them and the slab. Atoms count as bonded within 1.22 times the sum of their covalent radii plus 0.1 Å, and hollows of different stacking aren't told apart. Wavenumbers are with the slab held still, so by the reduced mass the stretch of a bond to one of its atoms is too low, by up to about half where that atom is much the lighter.", "search": "The learned potential PET-MAD relaxed 112 starts, which were made by docking it at random sites. It then tried 96 changes to the lowest. Another learned potential relaxed 144 more starts. DFT relaxed 5 of the proposed structures.", "known_errors": ["Against 9 binding energies of H, O and small molecules on Ru, Rh and Ir, derived from measurements, the mean absolute error was 0.33 eV (29% of the mean size) in rev-vdW-DF2, 0.49 (43%) in r²SCAN+rVV10, 0.33 (29%) in optB88-vdW and 0.29 (25%) in RPBE. In rev-vdW-DF2, all of them were too strong. RPBE's error is mostly that of NH₃ and two alkanes, which it binds too weakly or not at all. In rev-vdW-DF2, 7 differences between them of over 0.2 eV (0.61 on average) were 25% off, and 100% had the right sign. So rev-vdW-DF2 missed our pass mark (0.2 eV and 25%, with differences under 50% off and 85% right in sign). Trends between faces are barely tested. No measured case had a halogen, a precursor or a large ligand, or was on Mo or a compound.", "A random 75 early fragments were searched again, about three times as hard and from another seed. In rev-vdW-DF2 that found a state over 0.1 eV lower (3% of a mean formation energy) in 6 of them, by at most 0.8 eV. The larger ones among them had had about 50 to 65 starts on PET-MAD, where later ones have 112."], "first_starts_that_became_something_else_on_PET-MAD": {"CH2CHCH2* + CH3NC*": 10, "cyclo[CCH2CHCH2N(CH3)]*": 2, "cyclo[CCH(CH2)CH2N(CH3)]*": 1}, "formation_energy_eV": {"reaction": "5 CH4(g) + NH3(g) → CH3N(C)CH2CHCH2* + 7.5 H2(g)", "rev-vdW-DF2": 4.35, "r²SCAN+rVV10": 5.05, "optB88-vdW": 4.39, "RPBE": 6.66, "range": "2.31 eV, 45% of their mean size (0.70 eV without RPBE)", "signs": "agree"}, "in_rev-vdW-DF2": {"bonded": "C to 3 Ni; C to 1 Ni; C to 2 Ni", "bonds_to_the_slab_Å": {"C1–Ni(s)": [1.85, 1.87, 1.87], "C10–Ni(s)": [2.0], "C12–Ni(s)": [2.08, 2.34]}, "own_bonds_Å": {"C1–N2": 1.35, "N2–C3": 1.46, "N2–C7": 1.48, "C7–C10": 1.51, "C10–C12": 1.43}, "bader_charge_e": -0.41, "bader_charges_e": {"C1": 0.1, "N2": -1.08, "C3": 0.34, "C7": 0.34, "C10": -0.1, "C12": -0.21}, "work_function_eV": {"clean": 5.33, "with_it": 3.81}, "d_band_centre_of_the_bonded_atoms_when_clean_eV": -1.46, "moment_of_the_cell_μB": {"clean": 41.45, "with_it": 39.08}, "largest_move_of_a_slab_atom_Å": 0.2, "wavenumbers_cm-1": "65 88 114 142 167 239 260 291 327 396 410 430 470 629 696 840 883 889 936 961 1061 1080 1119 1154 1159 1212 1243 1316 1367 1396 1404 1423 1429 1470 2783 2870 2903 2914 2959 2972 2982 3039", "poses_and_their_eV_above_it_on_the_structures_mesh": [["C to 3 Ni; C to 1 Ni; C to 2 Ni", 0.0], ["C to 3 Ni (×2); C to 1 Ni", 0.01], ["C to 3 Ni; C to 1 Ni (×2)", 0.03], ["C to 3 Ni; C to 1 Ni (×2)", 0.09]], "structure_Å": "C1 0.00 0.00 1.24; N2 0.22 -0.23 2.55; C3 -0.85 -0.04 3.52; H4 -0.43 0.28 4.48; H5 -1.41 -0.98 3.66; H6 -1.54 0.72 3.13; C7 1.33 -1.14 2.92; H8 1.53 -0.97 3.99; H9 1.00 -2.19 2.79; C10 2.58 -0.86 2.13; H11 2.95 0.17 2.27; C12 3.58 -1.86 1.88; H13 4.64 -1.53 2.02; H14 3.41 -2.88 2.25; Ni(s) -0.02 -1.40 -0.01; Ni(s) -1.26 0.77 0.13; Ni(s) 1.22 0.78 0.05; Ni(s) 2.48 -1.35 0.19; Ni(s) 4.94 -1.38 0.04"}, "run_times": ["a search for a fragment's poses with the learned potential PET-MAD (78 atoms): 699 s on 16 vCPUs (Intel Xeon).", "relaxations with a learned potential, and not DFT (78 atoms): 16 s on one shared H100.", "rev-vdW-DF2 relaxation of a slab, 6 runs (64 to 78 atoms): 78 to 470 s each on 16 vCPUs (AMD EPYC, Intel Xeon).", "rev-vdW-DF2 single point on a slab, with a search for lower electronic states, 4 runs (64 to 78 atoms): 145 to 285 s each on 16 vCPUs (AMD EPYC, Intel Xeon).", "r²SCAN+rVV10 single point on a slab, with a search for lower electronic states, 2 runs (64 to 78 atoms): 550 to 729 s each on 16 vCPUs (AMD EPYC, Intel Xeon).", "optB88-vdW single point on a slab, with a search for lower electronic states, 2 runs (64 to 78 atoms): 134 to 158 s each on 16 vCPUs (AMD EPYC).", "RPBE single point on a slab, with a search for lower electronic states, 2 runs (64 to 78 atoms): 316 to 377 s each on 16 vCPUs (Intel Xeon).", "rev-vdW-DF2 force constants of an adsorbate by finite differences in the DFT code, 3 runs (78 atoms): 528 to 1,156 s each on 16 vCPUs (AMD EPYC)."]}